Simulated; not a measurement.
{"formula": "PmTeCl", "space_group": "P4/nmm", "property": "effective masses", "method": {"name": "r²SCAN+rVV10 without spin–orbit coupling or phonons, as the bare bands' conductivity masses, averaged over each edge's carriers at 300 K", "program": "Our DFT code and BoltzTraP2 26.3.1", "known_error": "We have no test with 4f electrons in the core, and in our tests against HSE06 with spin–orbit coupling, r²SCAN's mean masses were 8% off for the electrons of 12 semiconductors and 13% off for the holes of nine, which were mostly too light."}, "notes": ["A carrier's mass is the harmonic mean over directions.", "The distance to the next band is the least at one k-point, among the states within 0.1 eV of the edge.", "Spin–orbit coupling on its heavy atoms can change the masses markedly.", "Real 4f levels, which are left out, can lie within the gap, and then take the place of a band edge.", "Spin–orbit coupling splits a degenerate valence top, and can make the holes' density-of-states mass lighter.", "The remaining notes are on the crystal's structure and ground state.", "Pm is calculated as trivalent, with its 4f electrons held in the core, so their moment and levels are left out. Its PAW file is pslibrary's, regenerated with an added f projector that was set by agreement with VASP.", "With spin–orbit coupling a gap in r²SCAN+rVV10 is usually too narrow, so it needn't be nearer the real one than the gap without.", "The ground state's values with spin–orbit coupling are our DFT code's without it, plus the changes that VASP finds in r²SCAN, since our DFT code can't add it with our PAW files that hold 4f electrons in the core."], "caution": "The crystal's structure or ground state is in some doubt; see the notes after the results.", "values": {"electron_mass_mₑ": 0.38, "electron_masses_by_direction_mₑ": {"in the ab plane": 0.3, "along c": 0.81}, "electron_density_of_states_mass_mₑ": 0.42, "effective_density_of_conduction_states_at_300_K_per_cm3": 6.8e+18, "conduction_bottom_at": "Γ", "distance_to_the_next_conduction_band_eV": 1.28, "hole_mass_mₑ": 0.43, "hole_masses_by_direction_mₑ": {"in the ab plane": 0.3, "along c": 2.4}, "hole_density_of_states_mass_mₑ": 1.1, "effective_density_of_valence_states_at_300_K_per_cm3": 2.9e+19, "valence_top_at": "Γ", "distance_to_the_next_valence_band_eV": 0.0}, "structure": {"origin_choice": 2, "cell": {"a": 4.426, "c": 8.141}, "sites": [["Pm", "2c", 0.25, 0.25, 0.2388], ["Te", "2c", 0.25, 0.25, 0.6354], ["Cl", "2a", 0.75, 0.25, 0]], "relaxed_in": "r²SCAN+rVV10", "starting_structure": "a calculated one, made by putting other elements into a structure from the Materials Project or the Crystallography Open Database and relaxing it with the learned potential PET-OMat"}, "ground_state": {"method": "r²SCAN+rVV10", "program": "our DFT code", "energy_above_hull_meV_per_atom": 0, "magnetic_order_without_4f_moments": "none"}, "notes_on_the_results": {"notes": ["Two bands meet at the valence top, to within 5 meV.", "The remaining notes are on the crystal's structure and ground state.", "An estimate puts this formula's other structure higher. It rests on a stored DFT result in VASP's r²SCAN+rVV10, shifted by a fit to the scale of our DFT code's r²SCAN+rVV10. Only the shift depends on a structure that a learned potential relaxed.", "The ground state's band edges weren't searched for again with spin–orbit coupling, so its gap with that may be too wide.", "At its size, the gap in r²SCAN+rVV10 is typically 20 to 40% too narrow, by our tests, and can be under half the real one."]}, "run_times": {"this_property": ["Our DFT code, r²SCAN+rVV10 single point with band energies, 4 runs (6 atoms, 150 k-points): from 8 s (bands at 1 k-point) to 12 s (bands at 113 k-points) on 4 vCPUs (Intel Xeon), summing to 39 s.", "Our DFT code, r²SCAN+rVV10 single point with band energies, 3 runs (6 atoms, 150 k-points): from 5 s (bands at 249 k-points) to 10 s (bands at 320 k-points) on 16 vCPUs (Intel Xeon), summing to 23 s.", "BoltzTraP2, band interpolation and Boltzmann transport (6 atoms, 4 bands, 536 irreducible k-points): 21 s on 4 vCPUs (AMD EPYC).", "Together these used 10 vCPU-minutes."]}}